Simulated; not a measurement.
{"formula": "TlNdSe2", "space_group": "R-3m", "property": "infrared spectrum", "method": {"name": "r²SCAN+rVV10, from the harmonic vibrations at Γ and the Born charges, with the response to a field in r²SCAN", "program": "our DFT code", "known_error": "In our tests of r²SCAN on 200 measured infrared and Raman lines of 41 crystals, half of the frequencies were within 1.6% and nine in ten within 7%, soft ones worst, but no intensity was compared with a measurement; none of those tests used our PAW files with 4f in the core."}, "notes": ["By symmetry, the optical modes are A1g + Eg, seen in Raman spectra alone; and 2A2u + 2Eu, seen in infrared spectra alone.", "Only a few kinds of bond are examined in naming a mode's motion, so it may also stretch others.", "The lines are at their harmonic, transverse frequencies. Stability away from Γ wasn't calculated. Intensities are areas, averaged over directions and for a mole of the formula as it's written. A relative one has the largest as 100, and is null where symmetry forbids the line. Brackets give the direction of the field that is absorbed. Only the main shares of the kinetic energy are given.", "The values leave out spin–orbit coupling.", "The remaining notes are on the crystal's structure and ground state.", "Nd is calculated as trivalent, with its 4f electrons held in the core, so their moment and levels are left out. Its PAW file is pslibrary's, regenerated with an added f projector that was set by agreement with VASP.", "The gap in r²SCAN+rVV10 is typically 20 to 30% too narrow, by our tests.", "The ground state's values with spin–orbit coupling are our DFT code's without it, plus the changes that VASP finds in r²SCAN, since our DFT code can't add it with our PAW files that hold 4f electrons in the core."], "values": {"infrared_active_lines": 4, "strongest_line_cm-1": 123, "its_intensity_km_per_mol": 731, "total_intensity_km_per_mol": 1067, "highest_polar_longitudinal_frequency_cm-1": 195, "lines": [{"frequency_cm-1": 45, "symmetry": "Eu (⊥ c)", "relative_intensity": 3, "raman_active": false, "kinetic_energy": "Tl 59%, Nd 25%, Se 16%"}, {"frequency_cm-1": 66, "symmetry": "A2u (∥ c)", "relative_intensity": 19, "raman_active": false, "kinetic_energy": "Tl 57%, Se 36%"}, {"frequency_cm-1": 123, "symmetry": "Eu (⊥ c)", "relative_intensity": 100, "raman_active": false, "kinetic_energy": "Se 53%, Nd 47%", "motion": "stretches Nd–Se"}, {"frequency_cm-1": 129, "symmetry": "Eg", "relative_intensity": null, "raman_active": true, "kinetic_energy": "Se 100%"}, {"frequency_cm-1": 158, "symmetry": "A1g", "relative_intensity": null, "raman_active": true, "kinetic_energy": "Se 100%"}, {"frequency_cm-1": 161, "symmetry": "A2u (∥ c)", "relative_intensity": 24, "raman_active": false, "kinetic_energy": "Nd 64%, Se 33%", "motion": "stretches Nd–Se"}]}, "structure": {"cell": {"a": 4.277, "c": 23}, "sites": [["Tl", "3a", 0, 0, 0], ["Nd", "3b", 0, 0, 0.5], ["Se", "6c", 0, 0, 0.2379]], "relaxed_in": "r²SCAN+rVV10", "starting_structure": "a calculated one from the Materials Project"}, "ground_state": {"method": "r²SCAN+rVV10", "program": "our DFT code", "energy_above_hull_meV_per_atom": 0, "magnetic_order_without_4f_moments": "none"}, "notes_on_the_results": {"notes": ["The Born charges, as means over directions and each element's atoms, are 2.16 for Tl, 3.88 for Nd and −3.02 for Se. A line's dipole needn't follow from the mean Born charges, since their principal values run from 1.72 to 3.06 for Tl and from 2.84 to 4.40 for Nd."]}, "run_times": {"this_property": ["Our DFT code, r²SCAN+rVV10 finite-difference Γ-point phonons with their ground state (4 atoms, 196 k-points): 56 s on 16 vCPUs (AMD EPYC).", "Our DFT code, r²SCAN DFPT permittivity and Born charges with their ground state (4 atoms, 196 k-points, 256-point k-mesh for the field's response in a reduced basis, 2,160-point k-mesh for the sum of the electric susceptibility): 4.0 min on 4 vCPUs (AMD EPYC).", "Together these used 31 vCPU-minutes."]}}